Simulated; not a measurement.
{"formula": "V2MoTe5Se", "space_group": "Cm", "property": "relaxed structure and formation energy", "method": {"name": "r²SCAN+rVV10", "program": "dft", "known_error": "On layered crystals in our tests, it missed measured formation enthalpies by 0.08 eV per atom and volumes by 1.9% on average. Its competing phases and elements may have used any of our builds. Put on one zero, their energies agreed within 0.13 meV per atom in nine of ten, but about one magnetic run in fifty ended in another state."}, "notes": ["A learned potential took the relaxation's first steps, and DFT finished it. No distortion of lower symmetry was looked for, except any that an order of spins or orbitals brings, so the crystal may be unstable against one.", "The values with spin–orbit coupling rest on a further run, with no atom moved and the spins started along c. All the others leave it out.", "The hull is built from a list of measured and predicted phases of these elements, in the same method. Most of those were relaxed by a learned potential and then loosely by DFT, which in a few left the potential's cell as it was.", "In our tests the cohesive energies of 22 transition metals missed by 0.4 eV per atom on average, and a compound carries its elements' errors in proportion.", "A label such as Te1 counts that element's sites, in the structure's order.", "The formation energy is relative to bcc V, bcc Mo, trigonal Te and trigonal Se.", "Our list of phases has no other structure of this formula, so none was compared.", "Its gap is called direct or indirect in the zone of the magnetic cell, which is 4 times as large as the crystal's primitive cell and folds its bands.", "Its band edges weren't searched for again with spin–orbit coupling, so its gap with that may be too wide. Its two gaps alone don't show whether spin–orbit coupling has inverted the bands.", "r²SCAN+rVV10 can choose the wrong magnetic order, or give one to a crystal that really has none."], "caution": "Some of these results are doubtful; see the notes after them.", "values": {"formation_energy_eV_per_atom": -0.407, "energy_above_hull_meV_per_atom": 134, "cohesive_energy_eV_per_atom": 3.86, "band_gap_eV": 0.08, "gap_is_direct": false, "least_direct_gap_eV": 0.12, "density_g_per_cm3": 6.73, "volume_Å3_per_atom": 25.07, "magnetic_order": "antiferromagnetic", "kind_of_order_is_decided_in_this_method": true, "net_moment_μB_per_formula_unit": 0.0, "formation_energy_with_spin_orbit_eV_per_atom": -0.403, "band_gap_with_spin_orbit_eV": 0.05, "dimensions_of_bonding": 2, "is_polar": true, "nearest_neighbours_Å": {"V–Se": 2.51, "Mo–Se": 2.53, "V–Te": 2.71}, "neighbours": {"V": "1 Se at 2.51 Å and 5 Te (4 at 2.71 and 1 at 2.72 Å) [VSeTe₅ trigonal prism]", "Mo": "1 Se at 2.53 Å and 5 Te (4 at 2.72 and 1 at 2.73 Å) [MoSeTe₅ trigonal prism]", "Te1": "2 V at 2.71 Å and 1 Mo at 2.73 Å", "Te2": "2 V at 2.71 and 2.72 Å and 1 Mo at 2.72 Å", "Te3": "2 V at 2.71 Å and 1 Mo at 2.72 Å", "Se": "2 V at 2.51 Å and 1 Mo at 2.53 Å"}, "shortest_distances_of_other_pairs_Å": {"V–Mo": 3.45, "V–V": 3.46}, "lowest_mixture_of_other_formulas": [{"formula": "VTe2", "space_group": "Pa-3", "share_of_atoms": 0.667, "formation_energy_eV_per_atom": -0.547, "structure_is_by_analogy": true}, {"formula": "MoTe2", "space_group": "P6_3/mmc", "share_of_atoms": 0.167, "formation_energy_eV_per_atom": -0.306, "structure_is_from": "the Materials Project"}, {"formula": "MoSe2", "space_group": "R3m", "share_of_atoms": 0.167, "formation_energy_eV_per_atom": -0.754, "structure_is_from": "the Materials Project"}], "energy_above_that_mixture_meV_per_atom": 134}, "structure": {"cell": {"a": 6.174, "b": 10.641, "c": 7.153, "beta": 106.24}, "sites": [["V", "4b", 0, 0.1625, 0], ["Mo", "2a", 0.4833, 0, -0.0011], ["Te", "2a", 0.2462, 0, 0.2681], ["Te", "4b", 0.0791, 0.3328, 0.7459], ["Te", "4b", 0.2449, 0.3335, 0.2536], ["Se", "2a", 0.0847, 0, 0.7767]], "relaxed_in": "r²SCAN+rVV10", "before_relaxation": {"source": "a calculated one, made by putting other elements into a structure from the Materials Project or the Crystallography Open Database and relaxing it with the learned potential PET-OMat", "space_group": "Cm", "cell": {"a": 6.119, "b": 10.597, "c": 7.396, "beta": 105.97}, "sites": [["V", "4b", 0, 0.1625, 0], ["Mo", "2a", 0.4878, 0, 0.0003], ["Te", "2a", 0.2449, 0, 0.2609], ["Te", "4b", 0.0822, 0.3311, 0.7516], ["Te", "4b", 0.2476, 0.3315, 0.2484], ["Se", "2a", 0.0843, 0, 0.7832]]}}, "notes_on_the_results": {"notes": ["Through its 5 Te and 1 Se, V shares edges with 3 V and 3 Mo. Through its 5 Te and 1 Se, Mo shares edges with 6 V.", "The strongest bonds, judged by their lengths, form layers, and the shortest contact between those is Te–Te at 3.89 Å.", "In its magnetic order, a distortion shifts atoms by up to 0.04 Å, which is averaged out in the structure that is given.", "Calculated moments can open a gap as narrow as this crystal's in one that is really a metal, as r²SCAN's do in TaSe₂, though a real gap may also be wider."]}, "run_times": {"relaxation_and_ground_state": ["The learned potential PET-OMat, first guess at the structure, which DFT may not use (9 atoms): 13 s on 4 vCPUs (AMD EPYC).", "r²SCAN+rVV10 single point (9 atoms, 48 k-points, spin-polarised): 19 s on 4 vCPUs (AMD EPYC).", "r²SCAN+rVV10 single point, 14 runs (light settings): from 6 s (9 atoms, 192 k-points) to 76 s (36 atoms, 72 k-points, spin-polarised) on 16 vCPUs (AMD EPYC), summing to 6.9 min.", "r²SCAN+rVV10 relaxation, 6 runs (spin-polarised): from 42 s (9 atoms, 180 k-points, 8 steps) to 3.1 min (36 atoms, 128 k-points, 4 steps) on 16 vCPUs (AMD EPYC), summing to 9.2 min.", "r²SCAN+rVV10 single point (9 atoms, 192 k-points, spin-polarised, light settings): 2.0 min on 16 vCPUs (AMD EPYC).", "r²SCAN+rVV10 single point with band energies, 4 runs (36 atoms, spin-polarised): from 46 s (16 k-points, bands at 13 k-points) to 4.3 min (128 k-points, bands at 73 k-points) on 16 vCPUs (AMD EPYC), summing to 11 min.", "r²SCAN+rVV10+SOC single point with band energies (36 atoms, 16 k-points, bands at 13 k-points): 2.2 min on 16 vCPUs (AMD EPYC).", "Together these used 8.3 vCPU-hours."]}}